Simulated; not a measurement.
{"formula": "Bi4Ti3O12", "space_group": "Pc", "property": "surface energy and band edges", "of": {"face": "(0 1 0)", "termination": "O, with 3 O at 0.11 Å beneath it as cut"}, "method": {"name": "r²SCAN on a slab, with HSE06 for the band edges that are marked so", "program": "dft", "known_error": "In our tests on ten faces, ionisation energies were on average 0.4 eV off in HSE06 and 0.8 in r²SCAN, and up to 1.1 and 1.7 too low (MgO), and seven faces' affinities 0.3 and 0.4 eV off on average, and up to 0.9 and 1.2; the surface energy is untested."}, "notes": ["The cut parts a slightly buckled plane of atoms, and a face that ends in the whole plane can have very different values.", "The cut breaks 13.3 Bi–O (2.19 to 2.61 Å) and 6.6 Ti–O (1.90 to 2.10 Å) bonds per nm², for the two new faces together.", "The slab is bare and stoichiometric. A learned potential (PET-OMat) chose its cut and starting positions, from which r²SCAN relaxed it, with its middle held. A reconstruction may have been missed.", "The remaining notes are on the crystal's structure and ground state.", "With spin–orbit coupling a gap in r²SCAN is usually too narrow, so it needn't be nearer the real one than the gap without."], "caution": "Some of these results are doubtful; see the notes after them.", "values": {"surface_energy_J_per_m2": 0.94, "ionisation_energy_eV": 6.59, "electron_affinity_eV": 3.81, "ionisation_energy_hse06_eV": 7.13, "electron_affinity_hse06_eV": 3.3, "gap_at_face_eV": 2.78, "tensile_surface_stress_averaged_over_directions_N_per_m": -0.7, "outer_atoms_move_out_from_slab_middle_A": {"O": 0.02}}, "structure": {"cell": {"a": 16.789, "b": 5.41, "c": 5.464, "beta": 99.33}, "sites": [["Bi", "2a", 0, 0.227, 0], ["Bi", "2a", 0.154, 0.2712, 0.5815], ["Bi", "2a", 0.4459, 0.2464, 0.7437], ["Bi", "2a", 0.7114, 0.25, 0.8803], ["Ti", "2a", 0.3225, 0.2508, 0.2317], ["Ti", "2a", 0.5814, 0.2524, 0.3573], ["Ti", "2a", 0.8346, 0.252, 0.49], ["O", "2a", 0.0782, 0.4896, 0.8176], ["O", "2a", 0.0784, 0.01, 0.3177], ["O", "2a", 0.2183, 0.3041, 0.1861], ["O", "2a", 0.3347, 0.0352, 0.5378], ["O", "2a", 0.3584, 0.4838, 1.0006], ["O", "2a", 0.4656, 0.1856, 0.348], ["O", "2a", 0.5661, 0.4633, 0.6677], ["O", "2a", 0.6004, 0.0267, 0.1244], ["O", "2a", 0.6983, 0.3229, 0.4671], ["O", "2a", 0.8001, 0.0282, 0.2177], ["O", "2a", 0.8276, 0.4515, 0.8026], ["O", "2a", 0.9397, 0.191, 0.5527]], "relaxed_in": "r²SCAN", "starting_structure": "a calculated one from the Materials Project", "slab": {"atoms": 114, "thickness_A": 16.2, "surface_cell": {"a": 5.46, "b": 16.79, "gamma": 99.3}}}, "ground_state": {"method": "r²SCAN", "program": "dft", "energy_above_hull_meV_per_atom": 0, "magnetic_order": "none"}, "notes_on_the_results": {"notes": ["Relaxing moves O atoms by up to 2.2 Å, so the values are of a face that has rearranged, and may no longer end as it was cut.", "The surface energy isn't converged with thickness: a thinner slab gives 1.04 J/m².", "The surface stress isn't converged with thickness: a thinner slab gives -0.2 N/m.", "The values leave out spin–orbit coupling, which takes the crystal's gap from 2.78 to 2.65 eV, and can move both band edges.", "Another cut of this face gives 1.06 J/m².", "The remaining notes are on the crystal's structure and ground state.", "The ground state's band edges weren't searched for again with spin–orbit coupling, so its gap with that may be too wide.", "Without spin–orbit coupling, a wide gap in r²SCAN of an oxide of Bi is typically within about 10% of the measured edge of absorption."]}, "run_times": {"this_property": ["The learned potential PET-OMat, first guess at the structure, which DFT may not use (38 atoms): 11 s on 4 vCPUs (Intel Xeon).", "The learned potential PET-OMat, screening and relaxations of candidate slabs, 7 runs: from 9 s (at most 128 atoms) to 9.6 min (at most 128 atoms, 12 faces) on 16 vCPUs (AMD EPYC), summing to 28 min.", "r²SCAN single point, 26 runs: from 18 s (76 atoms, 3 k-points, cell with vacuum) to 8.8 min (38 atoms, 520 k-points) on 16 vCPUs, summing to 69 min.", "r²SCAN single point (38 atoms, 27 k-points): 52 s on 4 vCPUs (AMD EPYC).", "r²SCAN single point, 4 runs (cell with vacuum): from 11 min (190 atoms, 32 k-points) to 15 min (228 atoms, 24 k-points) on 32 vCPUs (AMD EPYC), summing to 52 min.", "r²SCAN relaxation in a fixed cell, 6 runs (3 k-points, cell with vacuum): from 53 s (76 atoms, 10 steps) to 6.4 min (228 atoms, 10 steps) on 16 vCPUs (AMD EPYC), summing to 14 min.", "r²SCAN single point with band energies, 4 runs: from 23 s (38 atoms, 30 k-points, bands at 1 k-point) to 7.4 min (228 atoms, 3 k-points, bands at 11 k-points, cell with vacuum) on 16 vCPUs (AMD EPYC), summing to 15 min.", "r²SCAN single point with band energies (38 atoms, 18 k-points, bands at 1 k-point): 35 s on 4 vCPUs (AMD EPYC).", "HSE06 single point with band energies (38 atoms, 30 k-points, bands at 4 k-points): 99 s on 32 vCPUs (AMD EPYC).", "HSE06 single point, 2 runs (76 atoms, 3 k-points, cell with vacuum): 26 to 28 min each on 16 vCPUs (AMD EPYC).", "Together these used 77 vCPU-hours.", "These runs were for 10 cuts of its faces together."]}}